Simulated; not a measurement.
{"formula": "RuIrPd", "space_group": "P3m1", "property": "Mössbauer parameters", "of": {"nucleus": "99Ru"}, "method": {"name": "r²SCAN", "program": "dft", "known_error": "In our tests its isomer shifts missed 11 measured ones by 0.06 mm/s on average, of a range of 1.9."}, "notes": ["The parameters are for atoms at rest. Velocities are for the γ ray of 89.4 keV. The coupling is eQVzz, for the excited level's tabulated quadrupole moment Q of +231 mb (Stone, IAEA, INDC(NDS)-0833, 2021). A site's number counts its element's sites in the structure's order.", "The isomer shift is against Ru metal, from the density at the nucleus by a straight line that is fitted to the measured shifts of 11 sites. Four of those are complex ions, which we calculated in salts of our own choice. We haven't compared this nucleus's calculated couplings with measured ones.", "Spin–orbit coupling is left out, which can move the gradients at and beside Ir. In our tests it moved some heavy elements' by next to nothing, and Bi's in Bi₂Se₃ by over half."], "values": {"sites": {"Ru1": {"isomer_shift_mm_per_s": -0.03, "quadrupole_coupling_mm_per_s": -0.05, "Vzz_1e21_V_per_m2": -0.59, "asymmetry": 0, "Vzz_axis": "along c"}, "Ru2": {"isomer_shift_mm_per_s": -0.02, "quadrupole_coupling_mm_per_s": -0.2, "Vzz_1e21_V_per_m2": -2.6, "asymmetry": 0, "Vzz_axis": "along c"}}, "mean_isomer_shift_mm_per_s": -0.02}, "structure": {"cell": {"a": 2.715, "c": 13.328}, "sites": [["Ru", "1a", 0, 0, 0], ["Ru", "1b", "1/3", "2/3", 0.16], ["Ir", "1a", 0, 0, 0.319], ["Ir", "1c", "2/3", "1/3", 0.838], ["Pd", "1b", "1/3", "2/3", 0.6653], ["Pd", "1c", "2/3", "1/3", 0.4906]], "relaxed_in": "r²SCAN", "starting_structure": "a calculated one from the Alexandria database"}, "ground_state": {"method": "r²SCAN", "program": "dft", "energy_above_hull_meV_per_atom": 51, "magnetic_order": "none"}, "notes_on_the_results": {"notes": ["By Löwdin's projections, Ru1's d orbitals hold 7.15 electrons, and dxy + dx²−y² − (dxz + dyz)/2 − dz² is +0.07, with z along the axis of Vzz; Ru2's d orbitals hold 7.16 electrons, and dxy + dx²−y² − (dxz + dyz)/2 − dz² is +0.04, with z along the axis of Vzz. These counts move charge from anions to cations, so they compare only between sites with like neighbours, and to about 0.03 electron. A positive imbalance makes Vzz more positive, but uneven p orbitals, which aren't counted, often outweigh it."]}, "run_times": {"this_property": ["r²SCAN single point with electric field gradients (6 atoms, 4,500 k-points): 23 s on 16 vCPUs (Intel Xeon).", "r²SCAN single point with electric field gradients (6 atoms, 2,304 k-points): 25 s on 4 vCPUs (AMD EPYC).", "r²SCAN single point (6 atoms, 972 k-points): 17 s on 4 vCPUs (AMD EPYC).", "Together these used 8.9 vCPU-minutes."]}}